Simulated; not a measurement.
{"formula": "PtC10N2H8Cl4", "space_group": "P-1", "property": "refractive index and optical absorption", "method": {"name": "r²SCAN+rVV10 by independent particles, moved to HSE06's gap, without excitons, local fields, phonons or spin–orbit coupling", "program": "dft", "known_error": "In our tests on three crystals of molecules or rare-gas atoms the refractive index was 6 to 9% too high, partly because their relaxed cells are denser than the measured ones."}, "notes": ["If p, d or f levels of Pt form a band edge, spin–orbit coupling mixes them, which can brighten a weak or forbidden transition, though not one that parity forbids, and can shrink the spread between polarisations.", "If this gap lies between the filled and the empty d levels of Pt, excitations within that shell can absorb light far below it.", "The onsets rest on HSE06's gap, which is too narrow in such crystals, and leave out excitons, which lower a real edge and so take back much of that error, or reverse it. In our two tests, that gap lay 0.3 and 0.4 eV above the measured edge of absorption.", "Coordinates of k are in the reciprocal axes of the conventional cell.", "The remaining notes are on the crystal's structure and ground state.", "In a crystal of molecules, the gap in r²SCAN+rVV10 was typically 35 to 45% narrower than by G₀W₀ in our tests.", "With spin–orbit coupling a gap in r²SCAN+rVV10 is usually too narrow, so it needn't be nearer the real one than the gap without."], "caution": "Some of these results are doubtful; see the notes after them.", "values": {"refractive_index_at_long_wavelengths": 1.89, "electronic_permittivity": 3.58, "refractive_index_at_589_nm": 1.95, "refractive_index_at_589_nm_by_polarisation": {"at 41° from b": 1.73, "at 34° from a": 2.01, "at 9° from c": 2.09}, "birefringence_at_long_wavelengths": 0.315, "birefringence_at_589_nm": 0.355, "abbe_number": 20, "onset_of_direct_absorption_at_1_per_μm_eV": 3.75, "onset_above_band_gap_eV": 0.25, "onset_of_direct_absorption_at_10_per_μm_eV": 4.04, "direct_absorption_at_589_nm_per_μm": 0, "efficiency_of_an_ideal_solar_cell_0.5_μm_thick_by_direct_absorption_percent": 0.5}, "structure": {"cell": {"a": 5.481, "b": 7.067, "c": 8.561, "alpha": 70.69, "beta": 80.04, "gamma": 86.75}, "sites": [["N", "2i", 0.2554, 0.8768, 0.8645], ["H", "2i", 0.0518, 0.9521, 0.67], ["H", "2i", 0.2107, 0.3774, 0.1119], ["H", "2i", 0.283, 0.3884, 0.3902], ["H", "2i", 0.4797, 0.7885, 0.0476], ["Pt", "1a", 0, 0, 0], ["C", "2i", 0.2157, 0.8759, 0.7144], ["C", "2i", 0.3712, 0.306, 0.1652], ["C", "2i", 0.3765, 0.7784, 0.6228], ["C", "2i", 0.4108, 0.3129, 0.3189], ["C", "2i", 0.458, 0.787, 0.9248], ["Cl", "2i", 0.0807, 0.3128, 0.8025], ["Cl", "2i", 0.2974, 0.7676, 0.4397]], "relaxed_in": "r²SCAN+rVV10", "starting_structure": "a measured one from the Crystallography Open Database"}, "ground_state": {"method": "r²SCAN+rVV10", "program": "dft", "energy_above_hull_meV_per_atom": 278, "magnetic_order": "none"}, "notes_on_the_results": {"notes": ["Every transition is moved up by 1.05 eV, which makes the least direct gap 3.56 eV, as in HSE06. The band gap in HSE06 is 3.50 eV, and without phonons nothing is absorbed between the two.", "The transition across r²SCAN+rVV10's least direct gap, at the zone-boundary point k = (0, 0.5, 0), is weak: its Kane energy 2|p|²/m is 0.01 eV, as a mean over polarisations. The first transition at that point whose mean Kane energy is 1 eV or more lies 1.88 eV higher.", "Some polarisation reaches 1 per μm at 3.62 eV, and at 4.04 eV all of them do, a spread of 0.42 eV. The first polarisation lies at 28° from b and the last at 46° from b, 22° apart. In between, the strongest absorption falls back to 1.2 per μm, at 3.90 eV.", "Up to 11 eV, the mean ε₂, smoothed by 0.1 eV, has 6 peaks, of which the lowest in energy and the most prominent are 1.8 at 4.2 eV, 3.4 at 5.5 eV, 4.1 at 6.8 eV and 2.8 at 8.0 eV.", "Spin–orbit coupling, which is left out, narrows the least direct gap by 0.22 eV, and may move the onsets by as much."]}, "run_times": {"this_property": ["HSE06 single point with band energies (25 atoms, 40 k-points, bands at 6 k-points): 26 s on 16 vCPUs (AMD EPYC).", "r²SCAN+rVV10 single point with independent-particle optics (25 atoms, 60 k-points, 127 bands, k·p interpolation between the k-points): 28 s on 16 vCPUs (AMD EPYC).", "r²SCAN+rVV10 single point with independent-particle optics (25 atoms, 60 k-points, 1 k-point for the optics, 43 empty bands): 16 s on 16 vCPUs (AMD EPYC).", "Together these used 19 vCPU-minutes."]}}